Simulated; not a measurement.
{"formula": "Sn2WO5", "space_group": "P2_1/c", "property": "relaxed structure and formation energy", "method": {"name": "r²SCAN+rVV10", "program": "our DFT code", "known_error": "On layered crystals in our tests, it missed measured formation enthalpies by 0.08 eV per atom and volumes by 1.9% on average. Its competing phases and elements may have used one too. Put on one zero, their energies agreed within 0.13 meV per atom in nine of ten, but about one magnetic run in fifty ended in another state."}, "notes": ["A learned potential took the relaxation's first steps, and DFT finished it. No distortion of lower symmetry was looked for, except any that an order of spins or orbitals brings, so the crystal may be unstable against one.", "The values with spin–orbit coupling rest on a further run, with no atom moved. All the others leave it out. In our tests on six compounds, our DFT code and VASP differed by 0.01 eV per atom on average in the coupling's effect on the formation energy.", "The hull is built from a list of measured and predicted phases of these elements, in the same method. Most of those were relaxed by a learned potential and then loosely by DFT, which in a few left the potential's cell as it was.", "In our tests the cohesive energies of 22 transition metals missed by 0.4 eV per atom on average, and a compound carries its elements' errors in proportion.", "A label such as Sn1 counts that element's sites, in the structure's order.", "The formation energy is relative to grey Sn, bcc W and O₂ molecules.", "Our list of phases has no other structure of this formula, so none was compared.", "The gap in r²SCAN+rVV10 is typically 20 to 30% too narrow, by our tests."], "values": {"formation_energy_eV_per_atom": -1.894, "energy_above_hull_meV_per_atom": 29, "cohesive_energy_eV_per_atom": 5.59, "band_gap_eV": 2.21, "gap_is_direct": false, "least_direct_gap_eV": 2.24, "density_g_per_cm3": 6.36, "volume_Å3_per_atom": 16.37, "magnetic_order": "none", "formation_energy_with_spin_orbit_eV_per_atom": -1.88, "band_gap_with_spin_orbit_eV": 2.18, "least_direct_gap_with_spin_orbit_eV": 2.21, "dimensions_of_bonding": 3, "is_polar": false, "nearest_neighbours_Å": {"W–O": 1.73, "Sn–O": 2.12}, "neighbours": {"Sn1 and Sn3": "5 O (4 at 2.14 to 2.37 and 1 at 2.83 to 2.91 Å) [more O from 3.24 Å]", "Sn2": "5 O (3 at 2.13 to 2.25 and 2 at 2.53 to 2.79 Å) [2 more O at 3.35 to 3.42 Å]", "Sn4": "4 O (1 at 2.12, 2 at 2.14 and 1 at 2.67 Å) [distorted SnO₃ trigonal pyramid; 1 more O at 3.10 Å]", "W1 and W2": "6 O (5 at 1.73 to 1.97 and 1 at 2.22 to 2.29 Å) [WO₆ octahedron, uneven bonds, angles 74 to 108°]", "O1, O3, O4, O5, O8 and O9": "1 W at 1.88 to 1.97 Å and 2 Sn at 2.12 to 2.33 Å", "O2": "1 W at 1.73 Å and 1 Sn at 2.91 Å (W–O–Sn 92°)", "O6 and O10": "2 W (1 at 1.90 to 1.92 and 1 at 2.22 to 2.29 Å) and 2 Sn (1 at 2.30 to 2.37 and 1 at 2.67 to 2.79 Å)", "O7": "1 W at 1.76 Å and 2 Sn at 2.53 and 2.83 Å"}, "shortest_distances_of_other_pairs_Å": {"W–W": 3.32, "Sn–Sn": 3.34, "Sn–W": 3.44}, "lowest_mixture_of_other_formulas": [{"formula": "Sn5W8O22", "space_group": "P6_3/m", "share_of_atoms": 0.547, "formation_energy_eV_per_atom": -2.01, "structure_is_from": "the Materials Project"}, {"formula": "SnO2", "space_group": "P4_2/mnm", "share_of_atoms": 0.422, "formation_energy_eV_per_atom": -1.953, "structure_is_from": "the Materials Project"}, {"formula": "Sn", "share_of_atoms": 0.031}], "energy_above_that_mixture_meV_per_atom": 29}, "structure": {"cell": {"a": 7.943, "b": 13.651, "c": 10.61, "beta": 114.41}, "sites": [["Sn", "4e", 0.059, 0.1501, 0.1083], ["Sn", "4e", 0.1931, 0.0982, 0.7984], ["Sn", "4e", 0.2601, 0.6476, 0.041], ["Sn", "4e", 0.4036, 0.6019, 0.7297], ["W", "4e", 0.2243, 0.168, 0.4626], ["W", "4e", 0.4317, 0.6736, 0.3954], ["O", "4e", 0.0161, 0.2157, 0.4862], ["O", "4e", 0.1479, 0.0587, 0.3755], ["O", "4e", 0.1756, 0.2372, 0.2921], ["O", "4e", 0.2212, 0.7193, 0.4167], ["O", "4e", 0.3082, 0.1134, 0.6507], ["O", "4e", 0.3119, 0.1809, 0.0617], ["O", "4e", 0.3516, 0.5633, 0.3046], ["O", "4e", 0.3741, 0.7419, 0.2206], ["O", "4e", 0.4825, 0.119, 0.9201], ["O", "4e", 0.4856, 0.1773, 0.5161]], "relaxed_in": "r²SCAN+rVV10", "before_relaxation": {"source": "a calculated one from the Materials Project", "space_group": "P2_1/c", "cell": {"a": 8.019, "b": 13.833, "c": 10.681, "beta": 114}, "sites": [["Sn", "4e", 0.0543, 0.1529, 0.1129], ["Sn", "4e", 0.1916, 0.0992, 0.8005], ["Sn", "4e", 0.2652, 0.6498, 0.0413], ["Sn", "4e", 0.4083, 0.6027, 0.7275], ["W", "4e", 0.2224, 0.1692, 0.4663], ["W", "4e", 0.4377, 0.6741, 0.3949], ["O", "4e", 0.0147, 0.2145, 0.4924], ["O", "4e", 0.1483, 0.0608, 0.3788], ["O", "4e", 0.1675, 0.2391, 0.2958], ["O", "4e", 0.2282, 0.7184, 0.4183], ["O", "4e", 0.3067, 0.1152, 0.6534], ["O", "4e", 0.3084, 0.182, 0.0645], ["O", "4e", 0.3608, 0.5643, 0.3058], ["O", "4e", 0.3765, 0.7424, 0.2209], ["O", "4e", 0.4771, 0.1205, 0.9207], ["O", "4e", 0.4802, 0.1788, 0.5154]]}}, "notes_on_the_results": {"notes": ["Through its 5 O, Sn1 shares edges with 1 Sn and 2 W, and corners with 2 Sn (Sn–O–Sn 100 to 125°) and 2 W. Through their 5 O, Sn2 and Sn3 each share edges with 1 Sn and 2 W, and corners with 3 Sn (Sn–O–Sn 100 to 129°) and 2 W. Through its 4 O, Sn4 shares edges with 1 Sn and 2 W, and corners with 2 Sn (Sn–O–Sn 103 to 129°) and 1 W. Through its 6 O, W1 shares edges with 4 Sn and 1 W, and corners with 3 Sn. Through its 6 O, W2 shares edges with 4 Sn and 1 W, and corners with 4 Sn.", "The relaxed crystal is itself among the listed phases, one from the Materials Project, and the Materials Project or the COD lists a sample in its space group.", "No moments survive from a start with parallel spins.", "The band gap is indirect, from the zone-boundary point k = (0, 0.5, 0) to a point near k = (0.03, 0, 0.21). At their nearest, the two edges' k-points lie 0.28 Å⁻¹ apart. The least direct gap lies at a point near k = (0.02, 0, 0.11). Here k is in the reciprocal axes of the conventional cell."]}, "run_times": {"relaxation_and_ground_state": ["The learned potential PET-MAD, first guess at the structure, which DFT may not use (64 atoms): 32 s on 4 vCPUs (AMD EPYC).", "Our DFT code, r²SCAN+rVV10 single point, 2 runs (64 atoms): 10 s (6 k-points) and 30 s (12 k-points, spin-polarised) on 16 vCPUs (AMD EPYC).", "Our DFT code, r²SCAN+rVV10 relaxation, 2 runs (64 atoms): 32 s (40 k-points, 2 steps) and 45 s (12 k-points, 9 steps) on 16 vCPUs (AMD EPYC).", "Our DFT code, r²SCAN+rVV10 single point with band energies, 4 runs (64 atoms, 12 k-points): from 25 s (bands at 11 k-points) to 46 s (bands at 20 k-points) on 16 vCPUs (AMD EPYC), summing to 2.1 min.", "Our DFT code, r²SCAN+rVV10+SOC single point with band energies (64 atoms, 6 k-points, bands at 15 k-points): 93 s on 16 vCPUs (AMD EPYC).", "Together these used 91 vCPU-minutes."]}}